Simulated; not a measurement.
{"formula": "MgMnTeO6", "space_group": "P-31c", "property": "lattice thermal conductivity", "of": {"temperature_K": 600}, "method": {"name": "the phonons' Boltzmann equation with three-phonon, four-phonon and isotope scattering but none by spins, and wave-like tunnelling between branches, on forces from r²SCAN+U", "program": "The DFT code, phono3py 4.13 and FourPhonon 1.3, with our own scripts for the force constants", "known_error": "In our test of r²SCAN near 300 K on 44 crystals that are bonded in three dimensions, it lay typically 13% above single crystals' measured values and 50% above polycrystals', and one in ten was off by a factor of 2. None of those was a metal or a magnet, or held hydrogen."}, "notes": ["The crystal is taken as perfectly ordered, and any mixing of its elements on one kind of site, as in a solid solution, would usually lower the conductivity, and greatly if their masses differ widely.", "The conductivity is a mean over directions, for the perfect lattice as it is at 0 K, whether or not that survives to this temperature.", "The force constants were fitted to the forces in 40 randomly displaced supercells, with Born charges found by perturbation theory with PBEsol+U, on the crystal as relaxed in that, with a U of 3.9 eV on Mn.", "The strongest bonds set the cubic forces' share, which says little of a loosely held atom.", "The carriers' medians are weighted by the heat that each mode carries, and that of the free path needn't be the product of the other two. These medians follow whichever modes still carry the heat, so more scattering can raise them.", "The carriers' speed along a direction is only its part that way, and the figures that name no direction are of the mean.", "Branches are counted from the lowest at each wavevector.", "The phonons' mesh has 405 wavevectors, and a listed mode's share of the heat is that of all its equivalent wavevectors together. The modes nearest Γ also stand for the longer waves that the mesh misses, so their shares, and those of the lowest frequencies, depend on the mesh.", "Tunnelling between branches is in the conductivity, and is left out of the shares of the heat and of the medians.", "The heat capacity and the diffusivity too are the vibrations' alone.", "Wavevectors q are in the reciprocal axes of the conventional cell.", "The values leave out spin–orbit coupling.", "The remaining notes are on the crystal's structure and ground state.", "In our tests on oxides, the gap in r²SCAN with a U missed measured ones by 0.5 eV on average, and was about as often too wide as too narrow.", "r²SCAN+U can choose the wrong magnetic order, or give one to a crystal that really has none."], "structure": {"cell": {"a": 4.971, "c": 9.061}, "sites": [["Mg", "2b", 0, 0, 0], ["Mn", "2c", "1/3", "2/3", 0.25], ["Te", "2d", "2/3", "1/3", 0.25], ["O", "12i", 0.0038, 0.3579, 0.1351]], "relaxed_in": "r²SCAN+U (U = 1.7 eV on Mn)", "starting_structure": "a calculated one from the Alexandria database"}, "values": {"conductivity_W_per_m_K": 6.1, "conductivity_by_axis_W_per_m_K": {"a": 7.6, "b": 7.6, "c": 3.1}, "isotopically_pure_conductivity_W_per_m_K": 6.2, "conductivity_in_100_nm_grains_W_per_m_K": 4.7, "conductivity_by_axis_within_one_100_nm_grain_W_per_m_K": {"a": 5.8, "b": 5.8, "c": 2.5}, "frequency_below_which_heat_is_carried_in_100_nm_grains_cm-1": {"50%": 113, "90%": 276}, "percent_of_heat_by_the_lowest_three_branches_in_100_nm_grains": 49, "lattice_thermal_diffusivity_mm2_per_s": 1.8, "isochoric_heat_capacity_MJ_per_m3_K": 3.48, "heat_carriers": {"median_free_path_nm": 21, "median_speed_km_per_s": 3.6, "median_lifetime_ps": 4.5, "percent_of_heat_capacity_that_carries_half_the_heat": 0.98}, "heat_carriers_along_the_best_direction": {"median_speed_km_per_s": 3.2, "median_lifetime_ps": 4.5, "percent_of_heat_capacity_that_carries_half_the_heat": 0.59}, "heat_carriers_along_the_worst_direction": {"median_speed_km_per_s": 2.3, "median_lifetime_ps": 5.9, "percent_of_heat_capacity_that_carries_half_the_heat": 0.46}, "frequency_below_which_heat_is_carried_cm-1": {"50%": 95, "90%": 196}, "percent_of_heat_by_frequency_cm-1": {"0 to 50": 15, "50 to 100": 38, "100 to 150": 24, "150 to 200": 13, "200 to 250": 1, "250 to 300": 2, "300 to 350": 2, "over 350": 5}, "percent_of_heat_by_branch": {"1": 13, "2": 25, "3": 20, "4": 7, "5": 15, "6": 8, "7 to 54": 13}, "modes_that_carry_the_most_heat": [{"branch": 3, "at": "q = (1/9, 0, 0)", "equivalent_wavevectors": 6, "frequency_cm-1": 67, "speed_km_per_s": 7.7, "lifetime_ps": 15, "percent_of_heat": 8.8}, {"branch": 2, "at": "q = (1/9, 0, 0)", "equivalent_wavevectors": 6, "frequency_cm-1": 38, "speed_km_per_s": 4.2, "lifetime_ps": 40, "percent_of_heat": 7.4}, {"branch": 3, "at": "q = (1/9, 0, 1/5)", "equivalent_wavevectors": 12, "frequency_cm-1": 75, "speed_km_per_s": 6.8, "lifetime_ps": 5.9, "percent_of_heat": 4.7}, {"branch": 1, "at": "q = (1/9, 0, 1/5)", "equivalent_wavevectors": 12, "frequency_cm-1": 43, "speed_km_per_s": 3.7, "lifetime_ps": 13, "percent_of_heat": 3.0}, {"branch": 2, "at": "q = (1/9, 0, 2/5)", "equivalent_wavevectors": 12, "frequency_cm-1": 65, "speed_km_per_s": 3.5, "lifetime_ps": 16, "percent_of_heat": 2.7}, {"branch": 5, "at": "q = (2/9, 0, 1/5)", "equivalent_wavevectors": 12, "frequency_cm-1": 132, "speed_km_per_s": 6.4, "lifetime_ps": 4.5, "percent_of_heat": 2.4}, {"branch": 2, "at": "q = (2/9, −1/9, 1/5)", "equivalent_wavevectors": 6, "frequency_cm-1": 70, "speed_km_per_s": 3.9, "lifetime_ps": 20, "percent_of_heat": 2.1}, {"branch": 2, "at": "q = (1/9, 0, 1/5)", "equivalent_wavevectors": 12, "frequency_cm-1": 45, "speed_km_per_s": 4.0, "lifetime_ps": 7.5, "percent_of_heat": 2.0}], "heat_capacity_weighted_anharmonic_linewidth_percent_of_frequency": 2.3, "cubic_forces_at_classical_thermal_displacements_percent_of_harmonic": 17, "four_phonon_percent_of_heat_carrying_phonons_scattering": 7, "tunnelling_percent_of_conductivity": 7}, "ground_state": {"method": "r²SCAN+U", "program": "dft", "energy_above_hull_meV_per_atom": 0, "magnetic_order": "antiferromagnetic"}, "notes_on_the_results": {"notes": ["The forces are those of the antiferromagnetic state that was calculated, at 0 K. Its spins then have less symmetry than the crystal, so the fit averages the force constants over their domains, and misses the harmonic forces by 0.9%. Heat that the spins carry is left out, and so is their scattering of phonons. That scattering would lower the lattice's part, above all where the spins are disordered. In our test at 300 K, MnF₂, MnO and MnTe, and NiO and Fe₂O₃ with a U, came out at 0.7 to 1.4 times their measured conductivities, but Cr₂O₃ at 3.4 times.", "The conductivity would be 8% higher without four-phonon scattering, and unchanged in the relaxation-time approximation.", "Our own correction for the longest sound waves, which phono3py's mesh samples poorly, gives 12% of the conductivity.", "The grains' walls are taken to scatter every phonon. The conductivity in grains includes 0.44 W/(m K) of tunnelling, which was calculated again with the walls' scattering added to the modes' widths. The values by axis within one grain include tunnelling.", "Tunnelling isn't calculated again for the mean values without four-phonon scattering and with one isotope of each element, but is held at 0.43 W/(m K).", "By the fitted force constants, the lowest optical mode at Γ is 87 cm⁻¹, moving the atoms mostly perpendicular to c, with 49% of its kinetic energy on Te, 31% on O and 20% on Mn; and the lowest mode of the waves that double the cell, at A, is 58 cm⁻¹, moving the atoms mostly perpendicular to c, with 45% of its kinetic energy on Te, 31% on O and 19% on Mn. A mode can be low because its atoms are heavy, so these shares needn't show which atom is held most loosely.", "A separate calculation of its harmonic spectrum, by frozen waves, found no imaginary mode at its own wavevectors."]}, "run_times": {"this_property": ["Drawing of randomly displaced supercells: 3 s on 4 vCPUs (AMD EPYC).", "r²SCAN+U single point, 44 runs (spin-polarised): from 22 s (180 atoms, 1 k-point) to 73 s (180 atoms, 4 k-points) on 16 vCPUs (AMD EPYC), summing to 31 min.", "PBEsol+U single point (36 atoms, 24 k-points, spin-polarised): 19 s on 4 vCPUs (AMD EPYC).", "PBEsol+U single point (36 atoms, 96 k-points, spin-polarised): 17 s on 16 vCPUs (AMD EPYC).", "PBEsol+U relaxation (36 atoms, 24 k-points, spin-polarised, 6 steps): 13 s on 16 vCPUs (AMD EPYC).", "PBEsol+U single point with band energies, 3 runs (36 atoms, 96 k-points, spin-polarised): from 22 s (bands at 10 k-points) to 40 s (bands at 71 k-points) on 16 vCPUs (AMD EPYC), summing to 97 s.", "PBEsol+U DFPT permittivity and Born charges with their ground state (36 atoms, 54 k-points, further k-points of its own for the field's response, spin-polarised): 83 s on 16 vCPUs (AMD EPYC).", "phono3py and FourPhonon, phonon Boltzmann transport with three-phonon scattering and randomly sampled four-phonon processes, after a fit of force constants to given forces (18 atoms, 405 three-phonon q-points): 4.1 min on 16 vCPUs (AMD EPYC).", "Together these used 10 vCPU-hours."]}}